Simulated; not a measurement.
{"title": "HI breaking the Ge–Ge back bond of (*Ge)₃GeI, on Ge(111), with one H on each top Ge atom", "sort": "cleavage of a back bond", "process": "chemical etching, by neutral molecules or atoms in a vacuum, with no ions, light or solvent", "equation": "(*Ge)₃GeI + HI(g) → (*Ge)₂GeI₂ + *GeH", "notation": "A star marks an atom that is bound to the rest of the solid, a dot a dangling bond, and (g) one molecule or atom in the gas.", "surface": "Ge(111), with one H on each top Ge atom. On the reacting Ge atom, I took the place of H.", "molecules": ["HI, hydrogen iodide"], "series": [{"series": "A molecule breaks one of a surface atom's bonds (the proton's relay: none; the surface: Ge(111), with one H on each top Ge atom; the site: 1; the bond: to *Ge (a back bond); the atom's end groups: I; the atom's bonds to the solid: 3)", "what_changes": "the etchant", "here": "HI"}, {"series": "A molecule breaks one of a surface atom's bonds (the etchant: HI; the proton's relay: none; the atom's end groups: I; the atom's bonds to the solid: 3; the kind of bond: one to the solid)", "what_changes": "the surface and its site, and where an atom has unlike bonds the one that breaks", "here": "Ge(111), with one H on each top Ge atom; site 1; (*Ge)₃GeI; bond to *Ge (a back bond)"}, {"series": "A molecule breaks one of a surface atom's bonds (the etchant: HI; the proton's relay: none; the surface: Ge(111), with one H on each top Ge atom; the site: 1; the atom's end groups at first: I; the kind of bond: one to the solid; the earlier steps' gas: HI)", "what_changes": "the number of earlier steps on that atom", "here": "0, (*Ge)₃GeI, bond to *Ge (a back bond)"}, {"series": "A molecule breaks one of a surface atom's bonds (the etchant: HX; the proton's relay: none; the surface: Ge(111), with one H on each top Ge atom; the site: 1; the bond: to *Ge (a back bond); the atom's end groups: X; the atom's bonds to the solid: 3)", "what_changes": "the halogen X", "here": "I"}], "method": {"slab": "The slab was cut from the bulk crystal, with 3 bilayers and an H-capped back. The lowest bilayer and its H are held. For this record DFT relaxed all but the 27 held atoms of the slab's 72 (Ge₅₄H₁₇I), in a periodic cell of 12.00 by 12.00 Å at 120° (1.25 nm²) that is 27.5 Å high.", "dft": "Plane-wave PAW DFT, with a cutoff of 510 eV (around which the plane waves fade out), a 2×2 mesh of k-points shifted from Γ by 0.5 and 0.5 of a step, Gaussian smearing of 0.01 eV and a dipole correction. Each gas is one molecule in a box, at the same cutoff. Structures were converged on r²SCAN+rVV10's own forces, to 0.03 eV/Å unless a doubt says otherwise, by our optimiser, in which a learned potential only chooses the next point. Each energy is then a single point with a search for lower electronic states, magnetic ones included. The values in HSE06-D3(BJ), rev-vdW-DF2 and RPBE are such single points on r²SCAN+rVV10's structures, and not those methods' own minima or saddles. RPBE has no dispersion term, so can put a state that dispersion binds, as it does a large adsorbed molecule, far too high.", "search": "Paths were searched with the potential PET-MAD (PET-MAD-S 1.6, learned from r²SCAN without spin), with D3(BJ) added. From 3 choices of reacting atoms it relaxed 118 poses with the bonds half made, tried to climb from 13 of them to saddles, and drove the bonds from 26 other starts, and found 11 paths, repeats included. 2 of the lowest paths were then tried in DFT. The record gives one that runs downhill from the gas if there is one, and otherwise the lowest, preferring those without side reactions. Each saddle has a negative curvature in DFT, and was followed down on both sides. A lower path, or another reaction altogether, may exist. Any barrier between the gas and the path's start wasn't searched for in DFT. Beside those counts, a second search from 27 new starts, with another learned potential, offered DFT one further path. The lowest product was also sought by a second search, from new starts.", "zero_point_terms": "They are harmonic, from the vibrations of 12 atoms at and around the reacting bonds, with all the others held.", "warnings": "The optimiser's points go through the program's interface for dynamics, which can warn of a trajectory's energy whenever the search jumps to an unrelated structure. A real change of electronic state at a given structure shows against its single point, and is then listed as a doubt."}, "known_errors": ["Where 17 saddles from the same search were set against experiments, mostly for small molecules on silicon and metals, r²SCAN+rVV10's energy from the gas was off by 0.38 eV on average (70% of their mean size), and too low in 16. Against seven measured activation energies of eliminations from silanes, halodisilanes and germanes in the gas, r²SCAN+rVV10 with zero-point terms was off by 0.18 eV on average (8%), and missed our mark on the changes between like reactions (0.28 eV off, or about 100% of their mean size). On those molecules ωB97M-V (7%) and CCSD(T) (5%) met our marks. The highest step of one atom's removal didn't predict the measured activation energies of eight whole etches of Si and SiO₂, and missed our mark. Three of those, all by halogens or their atoms, had a stage for which no path to a stable product was found, and the other five were off by 0.8 eV on average (about 80%).", "In a random 44 steps with a whole barrier, a harder search from another seed moved that by a mean 0.04 eV (3%), and lowered no highest saddle by over 0.05 eV, but in two it found only a barrier 0.3 or 0.5 eV (5 or 48%) higher. Of eight with a partial or stray path, it lowered one by 1.05 eV (75% of those barriers' mean). Of 11 with no barrier, it gave a saddle in one. ", "Energies are electronic ones, extrapolated to no smearing, with no zero-point, thermal or entropy terms and no spin–orbit coupling. They hold for this slab and coverage, and the slab's size wasn't varied for this case."], "doubts": ["Some of these results are doubtful; see the notes after them."], "reacting_bonds": {"mechanism_searched": "The reacting Ge atom gains I, and the Ge atom from which it parts gains H.", "site_and_mechanism": "directly", "bonds_to_form": ["Ge46–I73", "Ge37–H74"], "bonds_to_break": ["I73–H74", "Ge46–Ge37"]}, "outcome": "The path reached no stable product. The atoms had to be dragged into the product's bonding, and fell out of it when they were let go. Any saddle among the states only leads to an intermediate on the way. But a separate search did find a product that holds, to which no path is given.", "values": [{"quantity": "barrier", "definition": "The path reached no stable product, so the barrier is unknown.", "eV": null}, {"quantity": "adsorption energy", "definition": "The energy of the path's start less that of the reactants apart. It's negative where the gas binds, before it reacts. Only places near the reacting sites were searched.", "eV": {"r²SCAN+rVV10": -0.23, "HSE06-D3(BJ)": -0.34, "rev-vdW-DF2": -0.22, "RPBE": 0.05}, "agreement": "The slab's 3 methods with dispersion agree on the sign, and span 0.12 eV, or 52% of r²SCAN+rVV10's value. RPBE, without dispersion, has the opposite sign to r²SCAN+rVV10.", "zero_point_term_to_add_eV": {"r²SCAN+rVV10": 0.03}}, {"quantity": "reaction energy to the lowest product found", "definition": "The same equation's energy, to the lowest product of a separate search over sites and conformers, which a learned potential proposed and DFT relaxed. No path to that product was calculated. Its route or site: directly. In it Ge37 is bonded to H74, Ge28, Ge52 and Ge47; Ge46 is bonded to Ge40, Ge39, I73 and I72; I73 is bonded to Ge46; H74 is bonded to Ge37.", "eV": {"r²SCAN+rVV10": 0.66, "HSE06-D3(BJ)": 0.55, "rev-vdW-DF2": 0.64, "RPBE": 1.24}, "agreement": "The slab's 3 methods with dispersion agree on the sign, and span 0.11 eV, or 17% of r²SCAN+rVV10's value. RPBE, without dispersion, has the same sign as r²SCAN+rVV10."}], "notes": ["No rate is given, since the barrier or the vibrations that were calculated don't support one."], "states": {"about": "All of these are r²SCAN+rVV10's, unless a key names another method. An atom's number is its place in the cell, and a bonded neighbour is any atom within about 1.3 times the sum of the covalent radii, which at a saddle can be a mere contact. Energies count from the surface before the step, with any arriving gas far away. An imaginary wavenumber is from DFT's curvature along a direction that the optimiser's model gave, so its size is a lower limit. Stiff vibrations are the harmonic ones above 1300 cm⁻¹, of the atoms around the reacting bonds alone. Bader's charges are left out where their basins were doubtful, and on a slab with covalent bonds between like atoms, where their signs can mislead. Löwdin's are on another scale, and are too positive by the electrons that their orbitals miss, as their mean shows. A slab's gap and edges are those of the whole thin slab at its k-points, surface states and underside included, so they aren't the material's own. Those points omit Γ, so they can overstate even the slab's gap, and serve only to compare states. Where a molecule has no bound empty level, its LUMO is a state of its box. The dipole is the whole cell's, and is positive where its positive end is on top.", "in_order": [{"state": "the surface before the step", "is": "a minimum", "lengths_Å": {"Ge46–Ge37": 2.44}, "stiff_vibrations_per_cm": [2051, 2054], "bonded_neighbours_Å": {"Ge37": "Ge47 2.44, Ge52 2.44, Ge46 2.44, Ge28 2.44", "Ge46": "Ge40 2.44, Ge39 2.44, Ge37 2.44, I72 2.57"}, "loewdin_charges_e": {"Ge37": 0.02, "Ge46": 0.14, "mean of all atoms": 0.03}, "gap_eV": {"r²SCAN+rVV10": 1.48, "HSE06-D3(BJ)": 1.82}, "band_edges_from_the_vacuum_eV": {"r²SCAN+rVV10": {"highest_filled": -4.95, "lowest_empty": -3.47}, "HSE06-D3(BJ)": {"highest_filled": -5.13, "lowest_empty": -3.3}}, "dipole_e_Å": -0.17}, {"state": "the arriving gas", "is": "a molecule of HI", "lengths_Å": {"I73–H74": 1.61}, "stiff_vibrations_per_cm": [2322], "bonded_neighbours_Å": {"I73": "H74 1.61", "H74": "I73 1.61"}, "loewdin_charges_e": {"I73": -0.04, "H74": 0.11, "mean of all atoms": 0.04}, "homo_lumo_gap_eV": {"r²SCAN+rVV10": 5.62, "HSE06-D3(BJ)": 6.19}}, {"state": "the path's start", "is": "a minimum", "energy_eV": -0.23, "lengths_Å": {"Ge46–I73": 5.85, "Ge37–H74": 4.16, "I73–H74": 1.63, "Ge46–Ge37": 2.44}, "stiff_vibrations_per_cm": [2065, 2067, 2134], "bonded_neighbours_Å": {"Ge37": "Ge52 2.44, Ge47 2.44, Ge46 2.44, Ge28 2.44", "Ge46": "Ge37 2.44, Ge40 2.44, Ge39 2.44, I72 2.59", "I73": "H74 1.63", "H74": "I73 1.63"}, "loewdin_charges_e": {"Ge37": 0.01, "Ge46": 0.14, "I73": -0.06, "H74": 0.09, "mean of all atoms": 0.03}, "gap_eV": {"r²SCAN+rVV10": 1.48, "HSE06-D3(BJ)": 1.82}, "dipole_e_Å": -0.27}, {"state": "saddle 1", "is": "a saddle", "energy_eV": 1.41, "lengths_Å": {"Ge46–I73": 5.19, "Ge37–H74": 1.8, "I73–H74": 2.5, "Ge46–Ge37": 2.44}, "angles_deg": {"H74–I73–Ge46": 32, "Ge37–Ge46–I73": 49, "I73–H74–Ge37": 137, "Ge46–Ge37–H74": 103}, "imaginary_wavenumber_per_cm": 311, "stiff_vibrations_per_cm": [1336, 2094, 2119], "bonded_neighbours_Å": {"Ge37": "H74 1.80, Ge46 2.44, Ge52 2.45, Ge28 2.50, Ge47 2.97", "Ge46": "Ge37 2.44, Ge40 2.44, Ge39 2.44, I72 2.54", "I73": "none", "H74": "Ge47 1.71, Ge37 1.80"}, "loewdin_charges_e": {"Ge37": 0.13, "Ge46": 0.13, "I73": -0.49, "H74": 0.03, "mean of all atoms": 0.03}, "gap_eV": {"r²SCAN+rVV10": 1.11, "HSE06-D3(BJ)": 1.5}, "dipole_e_Å": -0.74, "other_bonds_since_the_reactants": "Ge47–H74 formed"}, {"state": "intermediate 1", "is": "a minimum", "energy_eV": 0.25, "lengths_Å": {"Ge46–I73": 4.4, "Ge37–H74": 1.53, "I73–H74": 3.15, "Ge46–Ge37": 2.43}, "other_bonds_since_the_reactants": "Ge47–I73 formed, and Ge37–Ge47 parted"}, {"state": "saddle 2", "is": "a saddle", "energy_eV": 1.67, "lengths_Å": {"Ge46–I73": 2.81, "Ge37–H74": 1.69, "I73–H74": 3.02, "Ge46–Ge37": 2.52}, "angles_deg": {"H74–I73–Ge46": 69, "Ge37–Ge46–I73": 86, "I73–H74–Ge37": 98, "Ge46–Ge37–H74": 102}, "imaginary_wavenumber_per_cm": 21, "stiff_vibrations_per_cm": [1702, 2064, 2112], "bonded_neighbours_Å": {"Ge37": "H74 1.69, Ge52 2.42, Ge28 2.48, Ge46 2.52", "Ge46": "Ge40 2.46, Ge37 2.52, Ge39 2.57, I72 2.70, I73 2.81", "I73": "Ge46 2.81", "H74": "Ge47 1.65, Ge37 1.69"}, "loewdin_charges_e": {"Ge37": 0.16, "Ge46": 0.19, "I73": -0.25, "H74": -0.06, "mean of all atoms": 0.03}, "gap_eV": {"r²SCAN+rVV10": 0.98, "HSE06-D3(BJ)": 1.35}, "dipole_e_Å": -0.51, "other_bonds_since_the_reactants": "Ge47–H74 formed, and Ge37–Ge47 parted"}, {"state": "intermediate 2", "is": "a minimum", "energy_eV": 1.58, "lengths_Å": {"Ge46–I73": 2.65, "Ge37–H74": 1.69, "I73–H74": 3.13, "Ge46–Ge37": 2.6}, "other_bonds_since_the_reactants": "Ge47–H74 formed, and Ge37–Ge47 parted"}, {"state": "the path's end", "is": "no minimum, but the point to which the atoms were dragged", "energy_eV": 1.73, "lengths_Å": {"Ge46–I73": 2.59, "Ge37–H74": 1.68, "I73–H74": 3.11, "Ge46–Ge37": 3.12}, "other_bonds_since_the_reactants": "Ge47–H74 formed, and Ge37–Ge47 parted"}]}, "structures": {"about": "Positions in Å of the reacting groups and the atoms that hold them, with the vacuum along +z. The minima and saddles are r²SCAN+rVV10's. The slab is periodic in its plane, so two bonded atoms may be printed a cell apart.", "the path's start": "Ge28 2.00 8.08 11.61; Ge37 1.97 8.10 14.05; Ge39 4.01 4.59 14.05; Ge40 6.03 8.09 14.05; Ge46 4.00 6.93 14.75; Ge47 2.02 10.40 14.84; Ge52 0.00 6.91 14.84; I72 3.99 6.93 17.33; I73 0.40 9.00 18.87; H74 1.69 8.26 18.20", "saddle 1": "Ge28 2.00 8.12 11.66; Ge37 1.97 7.93 14.15; Ge39 3.98 4.59 14.04; Ge40 6.05 8.09 14.05; Ge46 4.07 6.90 14.83; Ge47 2.00 10.76 15.06; Ge52 -0.06 6.81 14.92; I72 4.16 6.83 17.37; I73 0.34 9.25 17.57; H74 1.67 9.13 15.46", "saddle 2": "Ge28 2.02 8.06 11.63; Ge37 2.10 7.76 14.09; Ge39 4.01 4.73 14.14; Ge40 6.06 8.12 14.16; Ge46 4.18 7.02 15.31; Ge47 1.94 10.92 14.95; Ge52 -0.02 6.87 14.85; I72 5.14 5.69 17.45; I73 3.47 8.89 17.28; H74 1.83 9.28 14.77"}, "notes_on_the_results": {"doubts": ["By intermediate 1, Ge37–Ge47 parted too. The equation doesn't show that, and the energies include it."]}, "run_times": ["r²SCAN+rVV10 relaxation, with the learned potential PET-MAD choosing the steps, 7 runs (72 to 74 atoms): 49 to 121 s each on 16 vCPUs (AMD EPYC, Intel Xeon).", "r²SCAN+rVV10 single point, with a search for lower electronic states, 13 runs (72 to 74 atoms): 116 to 374 s each on 16 vCPUs (AMD EPYC, Intel Xeon).", "search for the step's paths with the learned potential PET-MAD and D3(BJ) (74 atoms): 2,033 s on 16 vCPUs (Intel Xeon).", "starts for a second search with the learned potential PET-MAD and D3(BJ) (74 atoms): 218 s on 8 vCPUs (AMD EPYC).", "searches for saddles and their ends with a learned potential, and not DFT (74 atoms): 11 s on one shared H100.", "single points on a second search's paths with the learned potential PET-MAD and D3(BJ) (74 atoms): 38 s on 4 vCPUs (AMD EPYC).", "r²SCAN+rVV10 relaxation of a molecule in the DFT code, with the learned potential PET-MAD choosing the steps (2 atoms): 13 s on 8 vCPUs (AMD EPYC).", "r²SCAN+rVV10 single point of a molecule in the DFT code, with a search for lower electronic states (2 atoms): 13 s on 8 vCPUs (AMD EPYC).", "r²SCAN+rVV10 search for saddles and their ends in the DFT code, with the learned potential PET-MAD choosing the steps (74 atoms): 2,705 s on 16 vCPUs (AMD EPYC).", "search for the lowest product with the learned potential PET-MAD and D3(BJ) (74 atoms): 132 s on 16 vCPUs (AMD EPYC).", "first guesses at the step's saddles with the learned potential PET-MAD and D3(BJ) (74 atoms): 188 s on 16 vCPUs (AMD EPYC).", "relaxations with a learned potential, and not DFT (74 atoms): 15 s on one shared H100.", "checks of the proposed structures with the learned potential PET-MAD and D3(BJ) (74 atoms): 16 s on 8 vCPUs (AMD EPYC).", "rev-vdW-DF2 single point, with a search for lower electronic states, 2 runs (72 to 74 atoms): 147 to 262 s each on 16 vCPUs (Intel Xeon).", "RPBE single point, with a search for lower electronic states, 2 runs (72 to 74 atoms): 71 to 96 s each on 16 vCPUs (AMD EPYC).", "HSE06-D3(BJ) single point, with a search for lower electronic states (74 atoms): 849 s on 16 vCPUs (Intel Xeon).", "rev-vdW-DF2 single point of a molecule in the DFT code, with a search for lower electronic states (2 atoms): 24 s on 8 vCPUs (Intel Xeon).", "RPBE single point of a molecule in the DFT code, with a search for lower electronic states (2 atoms): 14 s on 8 vCPUs (AMD EPYC).", "HSE06-D3(BJ) single point of a molecule in the DFT code, with a search for lower electronic states (2 atoms): 24 s on 8 vCPUs (AMD EPYC).", "HSE06-D3(BJ) single point, with a search for lower electronic states (72 atoms): 22 s on one H100.", "rev-vdW-DF2 single points on 3 structures in the DFT code, with a search for lower electronic states (74 atoms): 269 s on 16 vCPUs (AMD EPYC).", "RPBE single points on 3 structures in the DFT code, with a search for lower electronic states (74 atoms): 310 s on 16 vCPUs (AMD EPYC).", "HSE06-D3(BJ) single points on 3 structures in the DFT code, with a search for lower electronic states (74 atoms): 1,975 s on 16 vCPUs (AMD EPYC).", "r²SCAN+rVV10 force constants by finite differences in the DFT code (2 atoms): 43 s on 8 vCPUs (Intel Xeon).", "r²SCAN+rVV10 force constants by finite differences in the DFT code, 4 runs (72 to 74 atoms): 740 to 1,204 s each on 16 vCPUs (AMD EPYC)."]}